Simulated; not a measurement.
{"formula": "YRh2Al2", "space_group": "P4/nmm", "property": "optical response and colour of a metal", "method": {"name": "r²SCAN", "program": "dft", "known_error": "In our tests on 21 metals, its reflectance near 633 nm missed the measured one by 4 percentage points in the median, but by 19 to 28 in copper, TiN and AuAl₂, and in an earlier test by 38 in VN."}, "notes": ["The spectrum is that of independent particles, without local fields or spin–orbit coupling. The free electrons' damping isn't calculated, but taken as 0.1 eV. The transitions between bands are smeared by 0.1 eV, and their lifetimes, which would smooth peaks and dips, are left out.", "A reflectance is a flat surface's at normal incidence, and the colour is that of its mirror reflection in daylight. They and ε are means over polarisations. The film is free-standing and has that mean ε, and the sunlight is AM1.5G. The sphere is far smaller than the wavelength, and a value for a range is a mean over photon energy. The dip is the lowest clear local minimum from 390 to 750 nm, and its place is only rough.", "The lowest plasmon is taken as the first energy at which ε₁ rises through zero with an ε₂ under 2, or under 5 if that zero is sharp. The strongest peak of energy loss can lie far higher. Over 8 eV ε₁ often grazes zero, so the plasmon can be many eV wide, and another zero could have counted. Its energy hasn't been tested against measurement."], "values": {"unscreened_plasma_energy_of_free_electrons_eV": 4.24, "least_unscreened_plasma_energy_over_polarisations_eV": 3.61, "polarisation_of_plasmon_and_onset": "across c", "lowest_plasmon_eV": 15.98, "interband_onset_eV": null, "reflectance_percent": {"450 nm": 59, "550 nm": 54, "633 nm": 54, "650 nm": 56}, "permittivity_at_633_nm": {"ε1": -2.8, "ε2": 16}, "dip_in_reflectance": {"wavelength_nm": 600, "reflectance_percent": 53}, "interband_ε2": {"0.5 eV": 69, "0.75 eV": 43, "1 eV": 39, "1.25 eV": 31, "1.5 eV": 24, "2 eV": 16, "3 eV": 9.8, "5 eV": 5.5}, "plasmonic_quality_−ε1/ε2_at_633_nm": 0.18, "colour_CIELAB": {"L*": 79, "a*": 1, "b*": -4, "C*": 4}, "sunlight_absorbed_by_an_opaque_piece_percent": 38, "daylight_through_a_10_nm_film_percent": 26, "width_of_hyperbolic_range_eV": 0.0, "absorption_of_a_small_sphere_in_water_um2_per_um3": {"400 to 700 nm": 18, "700 to 1350 nm": 5.2}, "mean_interband_ε2_from_800_to_2500_nm": 39}, "structure": {"origin_choice": 2, "cell": {"a": 4.237, "c": 9.86}, "sites": [["Y", "2c", 0.25, 0.25, 0.2375], ["Rh", "2a", 0.75, 0.25, 0], ["Rh", "2c", 0.25, 0.25, 0.6313], ["Al", "2b", 0.75, 0.25, 0.5], ["Al", "2c", 0.25, 0.25, 0.8787]], "relaxed_in": "r²SCAN", "starting_structure": "a calculated one from the Alexandria database"}, "ground_state": {"method": "r²SCAN", "program": "dft", "energy_above_hull_meV_per_atom": 69, "magnetic_order": "none"}, "notes_on_the_results": {"notes": ["The free electrons' plasma energy is 4.24 eV (4.5 across c and 3.6 along c). The plasmon is given for light polarised across c, where the crystal conducts best. That polarisation's ε₁ first rises through zero at 4.70 eV, but with an ε₂ of 4.9 that is too damped to count as a plasmon. With such a loss a zero counts only if its width is under a fifth of its energy, and this one's width is 2.57 eV. The lowest zero that is sharp, or has little loss, is the plasmon at 15.98 eV.", "For light polarised across c, the ε₂ of the transitions between bands is already over 1 at 0.3 eV, the lowest energy that is looked at, so no onset is given. A clear window, in which it stays under 1 just above the plasmon, is looked for only where the plasmon lies under 5 eV.", "At 633 nm, depending on the polarisation, it reflects 54% across c and 56% along c, a contrast of 3 points by the unrounded values.", "The absorption of a small sphere of it in water has no strong, clear peak between 0.5 and 5 eV, but rises to 67 μm² per μm³ by 5 eV. The sphere's plasmon needs ε₁ near −3.5 and a small ε₂.", "From 6.61 eV to 7.21 eV, ε₁ is negative for one polarisation and positive for another, and that is the widest of several such stretches. But to count as hyperbolic it has to be larger in size than ε₂ in both, and no such range is 0.05 eV wide. Within that stretch it comes nearest at 6.84 eV, where ε is 0.73 + 4.5i across c and −1.3 + 3.5i along c."]}, "run_times": {"this_property": ["r²SCAN single point with independent-particle optics (10 atoms, 300 k-points, 75-point k-mesh for the optics, 139 bands, k·p interpolation between the k-points): 59 s on 4 vCPUs (AMD EPYC)."]}}